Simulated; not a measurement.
{"layers_of": "CHC", "formula": "C2H", "series": "Only the coverage changes.", "face": "Ru(0001)", "about": "Part of a network of reactions for the thermal atomic layer deposition of Ru on itself. The slab was cut from the crystal at rev-vdW-DF2's lattice (a = 2.711, c = 4.276 Å), and is 6.4 Å thick, with its lowest 50% of atoms held. In rev-vdW-DF2's tests of this slab with Cl, CO and an adatom, a finer k-mesh than the energies' moved an energy of adsorption by up to 0.01 eV (0.5%), a wider cell (where the site was the same) by 0.01 eV (0.6%), and more held layers by 0.07 eV (3.3%), where the percentages are of those energies' mean size.", "method": "Plane-wave PAW DFT in our DFT code. rev-vdW-DF2 made the structures and vibrations, from starts that learned potentials proposed, and r²SCAN+rVV10, optB88-vdW and RPBE are single points on those structures. optB88-vdW is close kin to rev-vdW-DF2, so their agreement shows little. RPBE has no dispersion, so it binds large fragments too weakly, to the slab and to each other. A star marks what is adsorbed. Energies are electronic, with no zero-point energy unless they say so. PET-MAD ran with D3 dispersion. The slab is Ru64, with its lowest 32 atoms held, in a cell of 1.02 nm² by 25 Å, with a dipole correction. Its k-mesh is 2×2 shifted for structures and 3×3 shifted for energies, which are extrapolated from a Gaussian smearing of 0.2 eV. Each energy had a search for lower electronic states. rev-vdW-DF2's also tested for a magnet, and the other methods have spin only where it found one. Each layer is the lowest that was found with every copy whole and touching the slab, and with no atom of the slab over about 1.8 Å from its site. It has to repeat with the cell, so an order that doesn't fit is missed. Copies may not come within bonding distance, of about 1.25 single bonds, except by metal, Si or B atoms, or as bare P. Nothing here tests a layer against breaking up, or against a compound of the film.", "known_errors": ["Against 9 binding energies of H, O and small molecules on Ru, Rh and Ir, derived from measurements, the mean absolute error was 0.33 eV (29% of the mean size) in rev-vdW-DF2, 0.49 (43%) in r²SCAN+rVV10, 0.33 (29%) in optB88-vdW and 0.29 (25%) in RPBE. In rev-vdW-DF2, all of them were too strong. RPBE's error is mostly that of NH₃ and two alkanes, which it binds too weakly or not at all. In rev-vdW-DF2, 7 differences between them of over 0.2 eV (0.61 on average) were 25% off, and 100% had the right sign. So rev-vdW-DF2 missed our pass mark (0.2 eV and 25%, with differences under 50% off and 85% right in sign). Trends between faces are barely tested. No measured case had a halogen, a precursor or a large ligand, or was on Mo or a compound.", "Against the 7 densest layers seen in vacuum on Ru and Rh, the mean absolute error was 0.10 of a layer (17% of the mean size) in rev-vdW-DF2, 0.14 (23%) in r²SCAN+rVV10, 0.10 (17%) in optB88-vdW and 0.08 (14%) in RPBE. Ours end where one more molecule binds by under 30 kT, partly at assumed temperatures, and Cl's and Br's were 56% and 31% too dense in rev-vdW-DF2, though slow sticking may limit the measured ones. Against 2 measured falls of binding with coverage on Ru, the mean absolute error was 0.18 eV (41% of the mean size) in rev-vdW-DF2, 0.15 (34%) in r²SCAN+rVV10, 0.18 (40%) in optB88-vdW and 0.07 (16%) in RPBE. So rev-vdW-DF2 met our pass mark (20% in the layers, and 0.2 eV and 50% in the falls). No measured case was of a large ligand, or on Mo or a compound.", "For 42 random fragments and faces, a search twice as long from another seed differed by 0.010 eV a copy on average over 216 counts (4% of their mean change with coverage), and 0.24 at worst, where no atom of the slab had moved by over 0.8 Å. Where one had, it was 0.037 eV a copy on average over 69 counts (11% of their mean change with coverage), and 0.23 at worst.", "In 54 random cases with no spin in the narrower cells, VASP's r²SCAN+rVV10 gave the changes in a copy's mean energy with coverage within 0.011 eV of this program's on average (2.4% of their mean size), and 0.05 eV at worst."], "search": "At each count the learned potential PET-MAD began 64 to 96 relaxations, of ordered and random arrangements and of changes to the lowest. Another learned potential also ranked the lowest, with short anneals. DFT relaxed up to 4 of each count, and a lower one may exist.", "reaction": "2 CH4(g) → CHC* + 3.5 H2(g)", "how_to_read": "A further copy's energy is the mean for those added since the row before. Structures have z from the clean slab's highest atom. Distances between copies leave out H. Only the last listed copy vibrates, with everything else still, and it needn't be a typical one.", "clean_face_in_rev-vdW-DF2": {"sides_Å": [[10.84, 0.0], [-5.42, 9.39]], "repeats_of_its_smallest_cell": 16, "work_function_eV": 5.3, "highest_atoms_Å": "Ru 0.01 1.56 -2.06; Ru -1.35 3.91 -2.06; Ru -2.70 6.26 -2.06; Ru -4.06 8.60 -2.06; Ru 2.72 1.56 -2.06; Ru 1.36 3.91 -2.06; Ru 0.01 6.26 -2.06; Ru -1.35 8.60 -2.06; Ru 5.43 1.56 -2.06; Ru 4.07 3.91 -2.06; Ru 2.72 6.26 -2.06; Ru 1.36 8.60 -2.06; Ru 8.14 1.56 -2.06; Ru 6.78 3.91 -2.06; Ru 5.43 6.26 -2.06; Ru 4.07 8.60 -2.06; Ru 1.36 0.78 0.00; Ru 0.00 3.13 0.00; Ru -1.35 5.48 0.00; Ru -2.71 7.82 0.00; Ru 4.07 0.78 0.00; Ru 2.71 3.13 0.00; Ru 1.36 5.48 0.00; Ru 0.00 7.82 0.00; Ru 6.78 0.78 0.00; Ru 5.42 3.13 0.00; Ru 4.07 5.48 0.00; Ru 2.71 7.82 0.00; Ru 9.49 0.78 0.00; Ru 8.13 3.13 0.00; Ru 6.78 5.48 0.00; Ru 5.42 7.82 0.00"}, "layers": [{"copies": 1, "per_nm²": 1.0, "each_further_copy_eV": {"rev-vdW-DF2": 1.84, "r²SCAN+rVV10": 1.99, "optB88-vdW": 1.96, "RPBE": 2.58, "range": "0.74 eV, 35% of their mean size (0.15 eV without RPBE)", "signs": "agree"}, "in_rev-vdW-DF2": {"copies_by_their_bonds": {"C to 3 Ru (×2)": 1}, "bonds_to_the_slab_Å": {"C–Ru": "1.98 to 2.30"}, "mean_bader_charge_e": -0.78, "work_function_eV": 5.11, "largest_move_of_a_slab_atom_Å": 0.13, "the_last_copy's_wavenumbers_cm-1": "258 283 400 452 484 724 889 1214 3049", "structure_Å": "C 6.78 3.91 1.24; C 6.77 2.55 1.60; H 6.77 2.14 2.62"}}, {"copies": 3, "per_nm²": 2.9, "each_further_copy_eV": {"rev-vdW-DF2": 1.94, "r²SCAN+rVV10": 2.11, "optB88-vdW": 2.07, "RPBE": 2.7, "range": "0.76 eV, 34% of their mean size (0.17 eV without RPBE)", "signs": "agree"}, "mean_of_all_copies_eV": {"rev-vdW-DF2": 1.91, "r²SCAN+rVV10": 2.07, "optB88-vdW": 2.03, "RPBE": 2.66}, "in_rev-vdW-DF2": {"copies_by_their_bonds": {"C to 3 Ru (×2)": 3}, "bonds_to_the_slab_Å": {"C–Ru": "1.97 to 2.37"}, "to_the_nearest_other_copy_Å": "4.30 to 4.32", "mean_bader_charge_e": -0.77, "work_function_eV": 4.76, "largest_move_of_a_slab_atom_Å": 0.14, "the_last_copy's_wavenumbers_cm-1": "251 277 390 456 487 719 886 1231 3048", "structure_Å": "C 5.40 6.29 1.29; C 5.41 4.94 1.63; H 5.39 4.48 2.62; C 0.00 6.28 1.27; C -1.18 6.94 1.61; H -1.56 7.15 2.61; C 2.70 1.56 1.29; C 1.52 2.22 1.62; H 1.14 2.45 2.61"}}, {"copies": 4, "per_nm²": 3.9, "each_further_copy_eV": {"rev-vdW-DF2": 2.15, "r²SCAN+rVV10": 2.34, "optB88-vdW": 2.26, "RPBE": 2.92, "range": "0.77 eV, 32% of their mean size (0.19 eV without RPBE)", "signs": "agree"}, "mean_of_all_copies_eV": {"rev-vdW-DF2": 1.97, "r²SCAN+rVV10": 2.14, "optB88-vdW": 2.09, "RPBE": 2.72}, "in_rev-vdW-DF2": {"copies_by_their_bonds": {"C to 3 Ru (×2)": 4}, "bonds_to_the_slab_Å": {"C–Ru": "1.96 to 2.32"}, "to_the_nearest_other_copy_Å": "4.31", "mean_bader_charge_e": -0.77, "work_function_eV": 4.57, "largest_move_of_a_slab_atom_Å": 0.11, "the_last_copy's_wavenumbers_cm-1": "250 274 375 456 488 719 886 1247 3049", "structure_Å": "C 0.01 1.56 1.31; C -1.16 2.24 1.61; H -1.57 2.47 2.60; C 5.43 1.56 1.31; C 4.26 2.24 1.61; H 3.85 2.47 2.60; C -2.70 6.25 1.31; C -3.87 6.93 1.61; H -4.28 7.17 2.60; C 2.72 6.26 1.31; C 1.55 6.93 1.61; H 1.14 7.17 2.60"}}, {"copies": 5, "per_nm²": 4.9, "each_further_copy_eV": {"rev-vdW-DF2": 2.82, "r²SCAN+rVV10": 3.05, "optB88-vdW": 2.9, "RPBE": 3.61, "range": "0.79 eV, 26% of their mean size (0.23 eV without RPBE)", "signs": "agree"}, "mean_of_all_copies_eV": {"rev-vdW-DF2": 2.14, "r²SCAN+rVV10": 2.32, "optB88-vdW": 2.25, "RPBE": 2.9}, "in_rev-vdW-DF2": {"copies_by_their_bonds": {"C to 3 Ru (×2)": 4, "C to 2 Ru; C to 3 Ru": 1}, "bonds_to_the_slab_Å": {"C–Ru": "1.93 to 2.50"}, "to_the_nearest_other_copy_Å": "3.00 to 3.21", "mean_bader_charge_e": -0.7, "work_function_eV": 4.34, "largest_move_of_a_slab_atom_Å": 0.25, "the_last_copy_is_bonded": "C to 2 Ru; C to 3 Ru", "the_last_copy's_wavenumbers_cm-1": "258 268 330 445 510 686 866 1407 3137", "structure_Å": "C 5.59 1.71 1.39; C 5.55 0.40 1.76; H 5.59 -0.12 2.72; C 5.49 6.16 1.26; C 5.40 4.84 1.68; H 5.38 4.49 2.72; C 0.06 6.19 1.33; C -1.12 6.83 1.64; H -1.53 7.10 2.61; C 2.60 1.61 1.29; C 1.47 2.35 1.62; H 1.08 2.57 2.62; C 3.71 8.58 1.44; C 4.83 9.20 1.83; H 5.28 9.52 2.77"}}, {"copies": 6, "per_nm²": 5.9, "each_further_copy_eV": {"rev-vdW-DF2": 2.77, "r²SCAN+rVV10": 2.98, "optB88-vdW": 2.84, "RPBE": 3.56, "range": "0.79 eV, 26% of their mean size (0.21 eV without RPBE)", "signs": "agree"}, "mean_of_all_copies_eV": {"rev-vdW-DF2": 2.24, "r²SCAN+rVV10": 2.43, "optB88-vdW": 2.35, "RPBE": 3.01}, "in_rev-vdW-DF2": {"copies_by_their_bonds": {"C to 2 Ru; C to 3 Ru": 3, "C to 3 Ru (×2)": 3}, "bonds_to_the_slab_Å": {"C–Ru": "1.92 to 2.40"}, "to_the_nearest_other_copy_Å": "2.96 to 2.98", "mean_bader_charge_e": -0.67, "work_function_eV": 4.15, "largest_move_of_a_slab_atom_Å": 0.26, "the_last_copy_is_bonded": "C to 3 Ru (×2)", "the_last_copy's_wavenumbers_cm-1": "213 286 419 462 541 740 940 1295 3043", "structure_Å": "C 5.59 1.77 1.43; C 5.59 0.48 1.81; H 5.66 -0.08 2.74; C 5.49 6.16 1.26; C 5.36 4.84 1.68; H 5.31 4.49 2.72; C 0.33 6.25 1.44; C -0.84 6.86 1.78; H -1.30 7.18 2.72; C 2.63 1.54 1.28; C 1.64 2.43 1.69; H 1.37 2.73 2.70; C 3.68 8.52 1.47; C 4.85 9.09 1.87; H 5.31 9.40 2.80; C -1.44 3.89 1.30; C -1.47 2.56 1.69; H -1.49 2.16 2.70"}}, {"copies": 7, "per_nm²": 6.9, "each_further_copy_eV": {"rev-vdW-DF2": 3.29, "r²SCAN+rVV10": 3.61, "optB88-vdW": 3.34, "RPBE": 4.13, "range": "0.84 eV, 23% of their mean size (0.32 eV without RPBE)", "signs": "agree"}, "mean_of_all_copies_eV": {"rev-vdW-DF2": 2.39, "r²SCAN+rVV10": 2.6, "optB88-vdW": 2.49, "RPBE": 3.17}, "in_rev-vdW-DF2": {"copies_by_their_bonds": {"C to 2 Ru; C to 3 Ru": 5, "C to 3 Ru (×2)": 2}, "bonds_to_the_slab_Å": {"C–Ru": "1.90 to 2.52"}, "to_the_nearest_other_copy_Å": "2.83 to 3.02", "mean_bader_charge_e": -0.64, "work_function_eV": 4.04, "largest_move_of_a_slab_atom_Å": 0.49, "the_last_copy_is_bonded": "C to 3 Ru (×2)", "the_last_copy's_wavenumbers_cm-1": "260 290 393 479 537 719 872 1371 3094", "structure_Å": "C -1.10 8.50 1.47; C -2.20 9.15 1.88; H -2.68 9.44 2.81; C 4.02 3.65 1.39; C 4.52 2.41 1.76; H 4.93 2.07 2.72; C -1.22 4.06 1.37; C -2.37 4.69 1.74; H -2.81 4.98 2.69; C 7.93 1.67 1.41; C 7.96 0.38 1.79; H 7.90 -0.18 2.72; C 5.65 6.31 1.39; C 6.44 7.37 1.78; H 6.47 7.88 2.75; C 2.57 6.38 1.40; C 1.27 6.66 1.75; H 0.78 6.59 2.73; C 0.02 1.38 1.39; C 1.10 2.12 1.75; H 1.58 2.37 2.69"}}, {"copies": 8, "per_nm²": 7.9, "each_further_copy_eV": {"rev-vdW-DF2": 4.09, "r²SCAN+rVV10": 4.31, "optB88-vdW": 4.29, "RPBE": 5.12, "range": "1.03 eV, 23% of their mean size (0.22 eV without RPBE)", "signs": "agree"}, "mean_of_all_copies_eV": {"rev-vdW-DF2": 2.61, "r²SCAN+rVV10": 2.81, "optB88-vdW": 2.72, "RPBE": 3.41}, "in_rev-vdW-DF2": {"copies_by_their_bonds": {"C to 2 Ru; C to 3 Ru": 8}, "bonds_to_the_slab_Å": {"C–Ru": "1.92 to 2.17"}, "to_the_nearest_other_copy_Å": "2.71", "mean_bader_charge_e": -0.58, "work_function_eV": 3.83, "largest_move_of_a_slab_atom_Å": 0.26, "the_last_copy's_wavenumbers_cm-1": "285 407 427 504 516 784 874 1372 3123", "structure_Å": "C 4.27 3.79 1.45; C 3.14 4.45 1.81; H 2.64 4.74 2.73; C 2.92 1.44 1.45; C 1.78 2.10 1.81; H 1.28 2.39 2.73; C -3.86 8.49 1.45; C -5.00 9.14 1.81; H -5.50 9.43 2.73; C 5.63 6.14 1.45; C 4.50 6.79 1.81; H 3.99 7.09 2.73; C 0.21 6.14 1.45; C -0.93 6.79 1.81; H -1.43 7.08 2.73; C -1.15 3.79 1.45; C -2.28 4.45 1.81; H -2.79 4.74 2.73; C 8.34 1.44 1.45; C 7.21 2.10 1.81; H 6.70 2.39 2.73; C 1.56 8.49 1.45; C 0.43 9.14 1.81; H -0.07 9.43 2.73"}}, {"copies": 9, "per_nm²": 8.8, "each_further_copy_eV": {"rev-vdW-DF2": 5.85, "r²SCAN+rVV10": 6.3, "optB88-vdW": 5.95, "RPBE": 6.92, "range": "1.07 eV, 17% of their mean size (0.45 eV without RPBE)", "signs": "agree"}, "mean_of_all_copies_eV": {"rev-vdW-DF2": 2.97, "r²SCAN+rVV10": 3.2, "optB88-vdW": 3.08, "RPBE": 3.8}, "in_rev-vdW-DF2": {"copies_by_their_bonds": {"C to 2 Ru; C to 3 Ru": 8, "C to 3 Ru": 1}, "bonds_to_the_slab_Å": {"C–Ru": "1.91 to 2.21"}, "to_the_nearest_other_copy_Å": "2.52 to 3.05", "mean_bader_charge_e": -0.56, "work_function_eV": 3.68, "largest_move_of_a_slab_atom_Å": 0.21, "the_last_copy_is_bonded": "C to 2 Ru; C to 3 Ru", "the_last_copy's_wavenumbers_cm-1": "264 319 402 479 504 701 856 1479 3109", "structure_Å": "C -4.13 8.46 1.45; C -3.06 9.19 1.81; H -2.51 9.43 2.72; C 1.44 3.80 1.36; C 0.37 4.48 1.78; H -0.12 4.75 2.71; C 5.43 0.00 1.62; C 5.42 0.00 2.87; H 5.40 0.02 3.95; C 2.83 6.25 1.41; C 1.68 6.85 1.77; H 1.20 7.19 2.68; C 6.82 4.00 1.41; C 6.91 2.71 1.76; H 6.88 2.12 2.67; C 0.14 1.55 1.36; C -0.99 2.13 1.78; H -1.46 2.42 2.71; C 4.14 8.51 1.41; C 3.04 9.20 1.77; H 2.50 9.45 2.68; C 4.16 4.04 1.45; C 4.06 2.75 1.81; H 4.13 2.15 2.72; C 8.08 6.18 1.41; C 9.24 6.74 1.76; H 9.74 7.07 2.67"}}, {"copies": 10, "per_nm²": 9.8, "each_further_copy_eV": {"rev-vdW-DF2": 4.9, "r²SCAN+rVV10": 5.4, "optB88-vdW": 4.69, "RPBE": 5.39, "range": "0.71 eV, 14% of their mean size (0.71 eV without RPBE)", "signs": "agree"}, "mean_of_all_copies_eV": {"rev-vdW-DF2": 3.16, "r²SCAN+rVV10": 3.42, "optB88-vdW": 3.24, "RPBE": 3.96}, "in_rev-vdW-DF2": {"copies_by_their_bonds": {"C to 2 Ru; C to 3 Ru": 6, "C to 3 Ru (×2)": 2, "C to 1 Ru": 1, "C to 3 Ru": 1}, "bonds_to_the_slab_Å": {"C–Ru": "1.90 to 2.53"}, "to_the_nearest_other_copy_Å": "2.64 to 2.77", "mean_bader_charge_e": -0.52, "work_function_eV": 3.81, "largest_move_of_a_slab_atom_Å": 0.8, "the_last_copy_is_bonded": "C to 2 Ru; C to 3 Ru", "the_last_copy's_wavenumbers_cm-1": "267 298 373 437 523 690 843 1502 3127", "structure_Å": "C -0.43 9.71 2.49; C 0.02 9.50 3.61; H 0.39 9.29 4.59; C 2.77 6.18 1.47; C 1.70 6.89 1.83; H 1.16 7.26 2.70; C 5.48 6.25 1.84; C 5.62 6.16 3.08; H 5.73 6.02 4.14; C 6.95 3.98 1.34; C 6.82 2.69 1.70; H 6.72 2.13 2.63; C 0.11 1.54 1.30; C -1.01 2.14 1.74; H -1.49 2.40 2.68; C 4.09 8.62 1.44; C 2.93 9.25 1.74; H 2.38 9.54 2.64; C 4.21 3.69 1.37; C 3.68 2.55 1.97; H 3.20 2.48 2.95; C -3.82 8.59 1.41; C -3.09 9.62 1.98; H -3.26 10.08 2.96; C 1.43 3.82 1.33; C 0.35 4.48 1.77; H -0.13 4.76 2.70; C -1.12 7.15 1.42; C -2.14 6.41 1.81; H -2.74 6.20 2.69"}}, {"copies": 11, "per_nm²": 10.8, "each_further_copy_eV": {"rev-vdW-DF2": 6.24, "r²SCAN+rVV10": 6.81, "optB88-vdW": 6.12, "RPBE": 7.07, "range": "0.95 eV, 14% of their mean size (0.69 eV without RPBE)", "signs": "agree"}, "mean_of_all_copies_eV": {"rev-vdW-DF2": 3.44, "r²SCAN+rVV10": 3.73, "optB88-vdW": 3.5, "RPBE": 4.24}, "in_rev-vdW-DF2": {"copies_by_their_bonds": {"C to 3 Ru (×2)": 4, "C to 2 Ru; C to 3 Ru": 3, "C to 1 Ru": 2, "C to 3 Ru": 2}, "bonds_to_the_slab_Å": {"C–Ru": "1.91 to 2.51"}, "to_the_nearest_other_copy_Å": "2.33 to 2.74", "mean_bader_charge_e": -0.48, "work_function_eV": 3.78, "largest_move_of_a_slab_atom_Å": 0.72, "the_last_copy_is_bonded": "C to 2 Ru; C to 3 Ru", "the_last_copy's_wavenumbers_cm-1": "341 434 491 568 613 775 1055 1320 3013", "structure_Å": "C 4.10 8.62 1.44; C 2.94 9.24 1.74; H 2.39 9.52 2.64; C -1.14 4.79 2.21; C -1.24 4.66 3.43; H -1.30 4.47 4.49; C 5.40 6.25 1.86; C 5.48 6.17 3.11; H 5.73 6.02 4.14; C -2.69 6.32 1.37; C -1.60 7.09 1.67; H -1.21 7.47 2.61; C 1.37 3.86 1.47; C 1.39 3.86 2.73; H 1.48 3.95 3.79; C 2.68 6.20 1.42; C 1.54 6.86 1.73; H 1.03 7.15 2.65; C 1.62 -0.77 1.36; C 2.36 0.25 1.93; H 2.19 0.73 2.90; C 6.92 3.87 1.34; C 6.83 2.57 1.69; H 6.73 2.05 2.64; C 0.14 1.53 1.28; C -0.97 2.09 1.74; H -1.45 2.37 2.67; C -0.40 9.68 2.39; C 0.01 9.45 3.53; H 0.38 9.23 4.50; C 4.18 3.71 1.34; C 3.72 2.54 1.91; H 3.30 2.41 2.91"}}], "denser_layers": "The search stopped once further copies bound over 3.5 eV more weakly than a lone one on PET-MAD. Beyond 10 in the cell further copies bind over 3.5 eV more weakly than a lone one in rev-vdW-DF2, so those rows are forced packings. A real layer may saturate well before that.", "unevenness": "In rev-vdW-DF2 these counts lie above patches of a thinner and a denser layer: 9 (0.48 eV a cell). Either the copies gather into islands, or the cell or the search missed a lower arrangement.", "lower_structures": ["In rev-vdW-DF2, with 10 in the cell, a start in which two copies came within bonding distance ended 1.93 eV a cell lower, so that layer is at best metastable.", "In rev-vdW-DF2, with 11 in the cell, a start in which two copies came within bonding distance ended 1.93 eV a cell lower, so that layer is at best metastable."], "whether_the_methods_agree_on_further_copies": {"margin_eV": 0.05, "on_each_member's_sign": {"agree": 10, "disagree": 0}, "on_each_pair's_order": {"agree": 44, "disagree": 0, "too_close_to_tell": 1}}, "run_times": ["a search for a fragment's layers with the learned potential PET-MAD (100 atoms): 1,994 s on 16 vCPUs (AMD EPYC).", "anneals by molecular dynamics, and relaxations with a learned potential, and not DFT, 10 runs (67 to 97 atoms): 98 to 138 s each on one shared H100.", "relaxations with a learned potential, and not DFT, 10 runs (67 to 97 atoms): 1 to 2 s each on one shared H100.", "rev-vdW-DF2 relaxation of a slab in our DFT code, 41 runs (64 to 97 atoms): 29 to 171 s each on 16 vCPUs (AMD EPYC, Intel Xeon).", "rev-vdW-DF2 single point on a slab in our DFT code, with a search for lower electronic states, 12 runs (64 to 97 atoms): 18 to 337 s each on 16 vCPUs (AMD EPYC).", "r²SCAN+rVV10 single point on a slab in our DFT code, with a search for lower electronic states, 11 runs (64 to 97 atoms): 115 to 172 s each on 16 vCPUs (AMD EPYC).", "optB88-vdW single point on a slab in our DFT code, with a search for lower electronic states, 11 runs (64 to 97 atoms): 35 to 70 s each on 16 vCPUs (AMD EPYC).", "RPBE single point on a slab in our DFT code, with a search for lower electronic states, 11 runs (64 to 97 atoms): 31 to 55 s each on 16 vCPUs (AMD EPYC).", "rev-vdW-DF2 force constants of an adsorbate by finite differences in our DFT code, 10 runs (67 to 97 atoms): 205 to 905 s each on 16 vCPUs (AMD EPYC, Intel Xeon)."]}